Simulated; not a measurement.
{"formula": "Na3NpGe2Se6", "space_group": "C2/m", "property": "band gap", "method": {"name": "HSE06, without phonons or spin–orbit coupling", "program": "dft", "known_error": "In our tests HSE06 left no gap in two magnets that are measured to have one of about 1 eV or more."}, "notes": ["The calculation keeps the crystal's symmetry, so it could miss a gap that needs orbitals or charges to order, or atoms to pair.", "The remaining notes are on the crystal's structure and ground state.", "A partly filled 5f shell has several states in r²SCAN, and a calculation can end in one that is up to 0.1 eV per atom above the lowest, with another gap and another ranking of the magnetic orders.", "The ground state's moments on neptunium are the spins alone, without the orbital moments that spin–orbit coupling brings. The real moments on neptunium, and their order, may be quite different, or they may vanish.", "r²SCAN+rVV10 can give a metal moments that are too large, or that the real one lacks, and can choose the wrong order."], "caution": "The crystal's structure or ground state is in some doubt; see the notes after the results.", "values": {"band_gap_eV": 0.0}, "structure": {"cell": {"a": 6.998, "b": 12.118, "c": 7.18, "beta": 108.95}, "sites": [["Na", "2a", 0, 0, 0], ["Na", "4g", 0, 0.3314, 0], ["Np", "2d", 0, 0.5, 0.5], ["Ge", "4h", 0, 0.1662, 0.5], ["Se", "4i", 0.2386, 0, 0.7242], ["Se", "8j", 0.2426, 0.332, 0.7241]], "relaxed_in": "r²SCAN+rVV10", "starting_structure": "a calculated one from the Alexandria database"}, "ground_state": {"method": "r²SCAN+rVV10", "program": "dft", "energy_above_hull_meV_per_atom": 79, "band_gap_eV": 0.0, "band_gap_with_spin_orbit_eV": 0.0, "magnetic_order": "antiferromagnetic", "kind_of_order_is_decided_in_this_method": false}, "notes_on_the_results": {"notes": ["The remaining notes are on the crystal's structure and ground state.", "The magnetic order is undecided, since the lowest states are too close to rank with confidence.", "The ground state's Fermi level lies about 0.3 eV below a gap of about 0.6 eV, with 2 holes between them for every 24 atoms. r²SCAN puts the filled 5f levels of neptunium too high and the empty ones too low, which can close a gap."]}, "run_times": {"this_property": ["HSE06 single point with band energies, with its SCF unconverged, 2 runs (24 atoms, 24 k-points, bands at 10 k-points, spin-polarised): 5.6 to 8.7 min each on 32 vCPUs (Intel Xeon).", "PBEsol+U single point, 3 runs (24 atoms, 6 k-points, spin-polarised): 24 s to 8.3 min each on 4 vCPUs (Intel Xeon), summing to 9.6 min.", "PBEsol+U single point (24 atoms, 6 k-points, spin-polarised): 79 s on 16 vCPUs (Intel Xeon).", "PBEsol+U search for the lowest filling of the orbitals (24 atoms, 6 k-points, spin-polarised, light settings): 8.8 min on 4 vCPUs (Intel Xeon).", "HSE06 single point with band energies (24 atoms, 24 k-points, bands at 10 k-points, spin-polarised): 41 min on 32 vCPUs (Intel Xeon).", "Together these used 31 vCPU-hours."]}}